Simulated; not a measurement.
{"series": "A radical breaks one of a surface atom's bonds (the etchant: H; the surface: Si(100)-(2×1), with one H on each dimer atom; the site: 1; the bond: to *SiH (a dimer bond); the atom's end groups: H; the atom's bonds to the solid: 3; the atom that the radical attacks: the reacting one)", "what_changes": "the reacting element", "about": "These values are gathered from the members' own records, and the series may have further members that aren't given here. A pair of members is compared in the methods that have both. The methods disagree on it if two put it in opposite orders, each by more than any stated margin, and it's otherwise too close to tell if one is within that margin. Signs are counted likewise. A percentage is null where the mean size is within the margin. Agreement between methods doesn't show that they're right.", "quantities": [{"quantity": "the reaction energy, in eV", "methods_and_checks": [{"for": ["C"], "about": "Plane-wave PAW DFT on slabs in VASP 6.6.1, with no zero-point terms. A learned potential proposed the structures, r²SCAN+rVV10 converged them, and any other method is a single point on those. For five abstractions of H from silanes and germane by H or Br atoms in the gas, whose measured activation energies are 0.03 to 0.22 eV, r²SCAN+rVV10 and HSE06-D3(BJ) gave no barrier, and CCSD(T) on r²SCAN+rVV10's paths was 67% too low, so all missed our mark. The highest step of one atom's removal didn't predict the measured activation energies of eight whole etches of Si and SiO₂, and missed our mark. Three of those, all by halogens or their atoms, had a stage for which no path to a stable product was found, and the other five were off by 0.8 eV on average (about 80%). These checks, and any counts of repeated searches, are from calculations in our DFT code, another code. The quickest 26 of 28 steps that were searched afresh in both codes had the same sort of outcome, though in one a search found only a part of the path. Their r²SCAN+rVV10 barriers and other energies differed by a mean 0.018 eV (under 2%), and by at most 0.05 eV but for two reaction energies (0.13 and 0.28 eV), whose searches probably found different products. The other 2 weren't compared. RPBE has no dispersion term, so can put a state that dispersion binds, as it does a large adsorbed molecule, far too high. The methods' agreement is therefore also counted without it."}, {"for": ["Sn"], "about": "Plane-wave PAW DFT on slabs in VASP 6.6.1, with no zero-point terms. A learned potential proposed the structures, r²SCAN+rVV10 converged them, and any other method is a single point on those. For five abstractions of H from silanes and germane by H or Br atoms in the gas, whose measured activation energies are 0.03 to 0.22 eV, r²SCAN+rVV10 and HSE06-D3(BJ) gave no barrier, and CCSD(T) on r²SCAN+rVV10's paths was 67% too low, so all missed our mark. The highest step of one atom's removal didn't predict the measured activation energies of eight whole etches of Si and SiO₂, and missed our mark. Three of those, all by halogens or their atoms, had a stage for which no path to a stable product was found, and the other five were off by 0.8 eV on average (about 80%). These checks, and any counts of repeated searches, are from calculations in our DFT code, another code. The quickest 26 of 28 steps that were searched afresh in both codes had the same sort of outcome, though in one a search found only a part of the path. Their r²SCAN+rVV10 barriers and other energies differed by a mean 0.018 eV (under 2%), and by at most 0.05 eV but for two reaction energies (0.13 and 0.28 eV), whose searches probably found different products. The other 2 weren't compared. RPBE has no dispersion term, so can put a state that dispersion binds, as it does a large adsorbed molecule, far too high. The methods' agreement is therefore also counted without it. A value “on a cluster” is a hybrid's on the slab, corrected to the named method on a cluster that is cut from it, and so isn't independent of that hybrid's."}], "members": [{"member": "C", "note": "Its own record lists a doubt.", "r²SCAN+rVV10": -2.08, "HSE06-D3(BJ)": -2.07, "rev-vdW-DF2": -2.05, "RPBE": -1.87}, {"member": "Sn", "note": "Its own record lists a doubt.", "r²SCAN+rVV10": -0.98, "HSE06-D3(BJ)": -0.93, "rev-vdW-DF2": -1.03, "RPBE": -0.78, "ωB97M-V on a cluster": -0.94}], "agreement": {"margin": 0.03, "all methods but RPBE and ωB97M-V on a cluster": {"on_each_member's_sign": {"agree": 2, "disagree": 0}, "on_each_pair's_order": {"agree": 1, "disagree": 0}}, "all methods": {"on_each_member's_sign": {"agree": 2, "disagree": 0}, "on_each_pair's_order": {"agree": 1, "disagree": 0}}, "HSE06-D3(BJ) against r²SCAN+rVV10": {"on_each_member's_sign": {"agree": 2, "disagree": 0}, "on_each_pair's_order": {"agree": 1, "disagree": 0}, "mean_difference": 0.03, "mean_absolute_difference_as_percent_of_the_mean_size": 2.0, "mean_absolute_difference_in_changes_between_members_as_percent_of_their_mean_size": 3.6}, "rev-vdW-DF2 against r²SCAN+rVV10": {"on_each_member's_sign": {"agree": 2, "disagree": 0}, "on_each_pair's_order": {"agree": 1, "disagree": 0}, "mean_difference": -0.01, "mean_absolute_difference_as_percent_of_the_mean_size": 2.6, "mean_absolute_difference_in_changes_between_members_as_percent_of_their_mean_size": 7.3}, "RPBE against r²SCAN+rVV10": {"on_each_member's_sign": {"agree": 2, "disagree": 0}, "on_each_pair's_order": {"agree": 1, "disagree": 0}, "mean_difference": 0.205, "mean_absolute_difference_as_percent_of_the_mean_size": 13.4, "mean_absolute_difference_in_changes_between_members_as_percent_of_their_mean_size": 0.9}}}]}